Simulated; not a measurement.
{"formula": "HfPt12In3", "space_group": "P4/mmm", "property": "Bader charges", "method": {"name": "r²SCAN, with Bader's analysis of the density", "program": "our DFT code", "known_error": "In our tests on over 100 crystals, our DFT code's and VASP's mean charges of an element differed by 0.01 e in the median, and by about 0.3 e at most, in perchlorates, where our DFT code's match a calculation with all the electrons."}, "notes": ["Sites are numbered by element in the order of the structure's list, and are given only where an element's atoms differ by 0.05 e or more.", "A Bader charge is not an oxidation state: in a salt it's usually smaller, and in an alloy it also counts how the atoms share the space.", "Our own script averages the atoms' charges, and gives any maximum of the density on a bond between two like atoms of a non-metal or metalloid to those atoms.", "Electrons between the atoms, as in an electride, count as an atom's unless the density has a maximum there.", "The values leave out spin–orbit coupling."], "values": {"mean_charges_e": {"Hf": 2.01, "Pt": -0.45, "In": 1.13}, "charges_of_unlike_sites_e": {"Pt1": -0.57, "Pt2": -0.38, "Pt3": -0.42, "Pt4": -0.52, "Pt5": -0.39}, "mean_basin_volumes_Å3": {"Hf": 11.2, "Pt": 17.4, "In": 12.8}}, "structure": {"cell": {"a": 4.013, "c": 16.038}, "sites": [["Hf", "1a", 0, 0, 0], ["Pt", "1c", 0.5, 0.5, 0], ["Pt", "1d", 0.5, 0.5, 0.5], ["Pt", "2h", 0.5, 0.5, 0.2489], ["Pt", "4i", 0, 0.5, 0.1223], ["Pt", "4i", 0, 0.5, 0.3751], ["In", "1b", 0, 0, 0.5], ["In", "2g", 0, 0, 0.2515]], "relaxed_in": "r²SCAN", "starting_structure": "a calculated one from the Alexandria database"}, "ground_state": {"method": "r²SCAN", "program": "our DFT code", "energy_above_hull_meV_per_atom": 0, "magnetic_order": "none"}, "run_times": {"this_property": ["Our DFT code, r²SCAN single point with Bader charges (16 atoms, 864 k-points): 28 s on 16 vCPUs (AMD EPYC)."]}}